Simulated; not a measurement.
{"material": "amorphous Sn₆₈In₁₆Zn₁₆ oxide", "nominal_atomic_percent": {"In": 5.8, "O": 63.77, "Sn": 24.64, "Zn": 5.8}, "how_its_cells_were_made": "The learned potential PET-MAD-S 1.6 cooled 6 melts of about 102 atoms (starting temperature 3300 to 3700 K) at 73 to 81 K/ps, with its pressure corrected to DFT's, to 45% of their starting temperature, and then to 300 K in a few ps. VASP, in r²SCAN+rVV10 without spin, then relaxed each glass's atoms and volume at 0 K. Springs kept the hot anions from pairing. So fast a quench leaves more disorder than a real glass has, and the composition may really crystallise or unmix.", "cells": 6, "density": {"method": "The volume that VASP's r²SCAN+rVV10 gave after the learned potential's quench.", "known_error": "It was 4% from the measured density (root mean square) in 45 oxide glasses and dense films.", "g_per_cm3": 6.51}, "thermal_conductivity": {"method": "Calculated by the harmonic theory of Allen and Feldman, in r²SCAN+rVV10 without spin, by our plane-wave PAW DFT code. That relaxed each cell's atoms again at its volume, to 0.003 eV/Å, and found its force constants by perturbation theory, at 500 eV and Γ. They were interpolated to 4×4×4 wavevectors, with the long-ranged forces of the Born charges. A mode's diffusivity sums its couplings to the others by the heat flux, and we gave that sum's delta function a Gaussian's standard deviation of 1 to 1.1 meV, which is four spacings of the lower half of the modes. The modes have Bose–Einstein statistics, and the structure is frozen at every temperature. Anharmonicity, the long free paths of sound waves, any electrons' heat and a film's interfaces are left out.", "known_error": "It usually reads low, and it failed its check on films. For about 55 bulk oxide glasses at room temperature, it gave a median 0.8 of the measured value, and 0.65 to 1.1 for eight in ten. About a quarter of those were measured as diffusivities, which we multiplied by our own heat capacities. For 19 oxide and nitride films the median was 0.8 too, but that range was 0.5 to 1.6, and it predicted the changes between one laboratory's films no better than assuming none. In–Zn and In–Ga–Zn oxides read 0.45 to 0.75, and no oxide of Hf or Zr could be checked. Other temperatures are nearly unchecked, and the cold values can be much lower still, as Si₃N₄'s was at 100 K.", "numerical_tests": "In tests on three to fourteen oxide cells each, other k-points, a higher cutoff or HSE06 moved the value at 300 K by under 2%. Twice the atoms moved Al₂O₃'s by 2%, and SiO₂'s by −1 ± 8%. VASP's force constants, with our own sum, agreed within 3% in two cells.", "cautions": ["Some of these results are doubtful; see the notes after them."], "at_300_k_w_per_m_k": 0.808, "its_standard_error_over_the_cells": 0.008, "by_cell_at_300_k_w_per_m_k": {"1": 0.808, "2": 0.831, "3": 0.818, "4": 0.824, "5": 0.774, "6": 0.797}, "thermal_diffusivity_at_300_k_mm2_per_s": 0.325, "by_temperature_w_per_m_k": {"100 K": 0.437, "150 K": 0.584, "200 K": 0.686, "250 K": 0.758, "300 K": 0.808, "400 K": 0.871, "500 K": 0.905, "600 K": 0.925}, "notes_on_the_results": {"cautions": ["In cell 1, the Bragg reflections are near or over our limit for a glass, so there may be some crystalline order.", "In cell 2, some interpolated modes away from Γ are imaginary, and are left out."]}}, "minimum_thermal_conductivity": {"method": "Cahill and Pohl's formula, for comparison, with the speeds of sound from Voigt's averages of VASP's r²SCAN+rVV10 elastic constants. For those a learned potential proposed how the ions follow a strain.", "known_error": "For about 75 oxides and nitrides, the value at 300 K was a median 1.0 times the measured one, and 0.7 to 1.6 for eight in ten. Such cells' Young's moduli average about a fifth under the measured ones, so the speeds are probably a tenth low.", "longitudinal_and_transverse_speeds_km_per_s": [5.18, 2.61], "at_300_k_w_per_m_k": 0.94, "at_high_temperature_w_per_m_k": 1.1}, "thermodynamics": {"method": "Our harmonic sums over the same r²SCAN+rVV10 modes of our DFT code, at constant volume.", "known_error": "They weren't checked against measurements. They leave out anharmonicity, expansion, the glass transition and the configurational entropy.", "heat_capacity_j_per_g_k": {"100 K": 0.163, "150 K": 0.242, "200 K": 0.303, "250 K": 0.349, "300 K": 0.382, "400 K": 0.424, "500 K": 0.448, "600 K": 0.462}, "vibrational_entropy_at_300_k_j_per_k_and_mole_of_atoms": 20.4, "zero_point_energy_mev_per_atom": 66.3}, "vibrations": {"method": "Our sums over the same harmonic r²SCAN+rVV10 modes and Allen–Feldman diffusivities of our DFT code, with the cells pooled. A participation ratio is 1 where all atoms share a mode's energy equally.", "known_error": "They weren't checked against measurements. In four cells of various glasses, VASP's wavenumbers agreed within about 5 cm⁻¹ (root mean square). So small a cell describes the lowest band poorly, and overstates a localised mode's participation ratio.", "columns": ["per cent of the modes", "their mean diffusivity in mm²/s", "per cent of the conductivity at 300 K", "their mean participation ratio at Γ", "per cent of the infrared intensity at Γ, by the Born charges of every cell"], "by_wavenumber_per_cm": {"0 to 50": [1.5, 0.975, 5.7, 0.16, 0.2], "50 to 100": [7.9, 0.487, 15.2, 0.26, 1.0], "100 to 150": [10.7, 0.424, 17.7, 0.31, 2.0], "150 to 200": [9.7, 0.399, 14.7, 0.38, 4.5], "200 to 250": [9.5, 0.325, 11.3, 0.41, 6.4], "250 to 300": [7.9, 0.247, 6.9, 0.38, 7.7], "300 to 350": [6.4, 0.204, 4.3, 0.32, 8.2], "350 to 400": [5.6, 0.205, 3.5, 0.25, 9.8], "400 to 450": [6.0, 0.24, 4.1, 0.25, 13.5], "450 to 500": [6.4, 0.263, 4.5, 0.27, 11.9], "500 to 550": [6.1, 0.258, 3.8, 0.26, 12.0], "550 to 600": [5.4, 0.251, 3.0, 0.25, 7.8], "600 to 650": [5.3, 0.236, 2.5, 0.23, 5.5], "650 to 700": [5.1, 0.186, 1.7, 0.2, 5.0], "700 to 750": [4.4, 0.122, 0.9, 0.13, 3.1], "750 to 800": [1.7, 0.039, 0.1, 0.05, 1.1], "800 to 850": [0.4, 0.009, 0.0, 0.02, 0.4]}}, "dielectric_response": {"method": "Perturbation theory in r²SCAN+rVV10 by our DFT code, on a shifted 2×2×2 mesh, with the ions' part from the harmonic modes at Γ. One soft mode can dominate that part in a cell, so these are medians over every cell.", "known_error": "These weren't themselves checked against measurements. In 356 oxide cells both constants were a median 2% above those of a method in VASP, whose static constant erred by about 25% against measured oxides. That one was 1.6 to 1.8 times too high for five of nine films with much La or Zr, and only 0.4 to 0.6 of the four highest measured constants, those of Nb₂O₅, SrTa₂O₆, LaLuO₃ and a bismuth borate.", "electronic_dielectric_constant": 4.31, "static_dielectric_constant": 14.7, "mean_born_charges_e": {"In": 3.35, "O": -2.09, "Sn": 4.08, "Zn": 2.22}}, "run_times": ["r²SCAN+rVV10 relaxation, perturbation theory with a field and Allen–Feldman sums in our DFT code, 6 runs (100 to 102 atoms): 606 to 884 s each on 16 vCPUs (AMD EPYC)."]}